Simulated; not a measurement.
{"formula": "BaCaMgTe3", "space_group": "Cmcm", "property": "Seebeck coefficient against doping and temperature", "of": {"carriers": "holes"}, "method": {"name": "Boltzmann equation at a constant relaxation time, on HSE06's bands with spin–orbit coupling, as our own script fitted them to its levels and r²SCAN's", "program": "The DFT code and BoltzTraP2 26.3.1", "known_error": "In our only tests with gaps over 1 eV in r²SCAN, on three oxides and TiCoSb, whose gaps reach 2.2 eV, it fell short of all 14 measured coefficients, typically by a third. Our checks add no k-points between the lines that a note describes, so a value can occasionally be off by several times what they show, above all where many bands cross near an edge, as in a supercell."}, "notes": ["Each mass is that of one parabolic band with as many holes and the same conductivity or Seebeck coefficient.", "The values without an axis are for grains of all orientations side by side.", "While one sign of carrier conducts, the coefficient depends on how the relaxation time changes with energy, and not on its length. The second set of values has scattering in proportion to the density of states, which in doped crystals missed measurements by more, nearly always falling short, and sometimes had the wrong sign.", "Doping only moves the Fermi level in the static crystal's bands, which is crude at 10²¹ per cm³. Phonon drag and polarons are left out, and whether the crystal can be so doped or so heated isn't calculated.", "The remaining notes are on the crystal's structure and ground state.", "The gap in r²SCAN+rVV10 is typically 20 to 30% too narrow, by our tests.", "With spin–orbit coupling a gap in r²SCAN+rVV10 is usually too narrow, so it needn't be nearer the real one than the gap without."], "values": {"net_doping_per_cm3": [1e+18, 1e+19, 1e+20, 1e+21], "seebeck_coefficient_microvolt_per_K": {"300 K": [429, 241, 111, 36], "600 K": [564, 370, 198, 70], "900 K": [638, 441, 254, 97]}, "seebeck_coefficient_with_scattering_by_density_of_states_microvolt_per_K": {"300 K": [351, 164, 39, 14], "600 K": [464, 270, 106, 29], "900 K": [538, 342, 162, 45]}, "seebeck_coefficient_by_axis_microvolt_per_K": {"a": {"300 K": [442, 257, 135, 46], "600 K": [596, 401, 225, 84], "900 K": [669, 472, 281, 113]}, "b": {"300 K": [454, 268, 136, 35], "600 K": [591, 396, 215, 70], "900 K": [654, 456, 264, 96]}, "c": {"300 K": [417, 228, 88, 26], "600 K": [536, 341, 170, 53], "900 K": [607, 410, 225, 75]}}, "conductivity_over_relaxation_time_1e18_per_ohm_m_s": {"300 K": [0.047, 0.44, 3.5, 26], "600 K": [0.036, 0.35, 3.2, 25], "900 K": [0.031, 0.31, 2.9, 23]}, "conductivity_over_relaxation_time_by_axis_1e18_per_ohm_m_s": {"a": {"300 K": [0.033, 0.31, 2.9, 31], "600 K": [0.03, 0.3, 3.0, 30], "900 K": [0.03, 0.3, 3.0, 29]}, "b": {"300 K": [0.023, 0.23, 2.3, 20], "600 K": [0.023, 0.23, 2.2, 19], "900 K": [0.021, 0.21, 2.1, 17]}, "c": {"300 K": [0.084, 0.79, 5.3, 27], "600 K": [0.055, 0.53, 4.4, 25], "900 K": [0.041, 0.4, 3.6, 23]}}, "undoped_seebeck_coefficient_microvolt_per_K": {"900 K": -392}, "undoped_seebeck_coefficient_with_scattering_by_density_of_states_microvolt_per_K": {"900 K": -826}, "undoped_seebeck_coefficient_by_axis_microvolt_per_K": {"a": {"900 K": -628}, "b": {"900 K": -489}, "c": {"900 K": 87}}, "undoped_conductivity_over_relaxation_time_1e18_per_ohm_m_s": {"900 K": 2.6e-05}, "undoped_conductivity_over_relaxation_time_by_axis_1e18_per_ohm_m_s": {"a": {"900 K": 3.5e-05}, "b": {"900 K": 2e-05}, "c": {"900 K": 2.1e-05}}, "undoped_carriers_of_each_sign_per_cm3": {"900 K": 270000000000000.0}, "fermi_level_below_the_valence_band_top_eV": {"300 K": [-0.06, 0.0, 0.1, 0.32], "600 K": [-0.2, -0.08, 0.06, 0.3], "900 K": [-0.36, -0.18, 0.01, 0.29]}, "conductivity_mass_in_electron_masses": {"300 K": [0.6, 0.64, 0.81, 1.1], "600 K": [0.78, 0.8, 0.87, 1.1], "900 K": [0.92, 0.92, 0.97, 1.2]}, "seebeck_mass_in_electron_masses": {"300 K": [0.61, 0.63, 0.88, 1.2], "600 K": [0.87, 0.88, 1.0, 1.2], "900 K": [1.0, 1.0, 1.1, 1.1]}, "highest_power_factor_over_relaxation_time_1e10_W_per_m_K2_s": {"300 K": 5.4, "600 K": 16, "900 K": 25}, "doping_at_that_power_factor_per_cm3": {"300 K": 3e+20, "600 K": 4e+20, "900 K": 4e+20}, "seebeck_coefficient_at_that_power_factor_microvolt_per_K": {"300 K": 76, "600 K": 122, "900 K": 148}, "with_a_coefficient_of_at_least_100_microvolt_per_K": {"highest_power_factor_over_relaxation_time_1e10_W_per_m_K2_s": {"300 K": 4.8}, "doping_at_that_power_factor_per_cm3": {"300 K": 1e+20}, "seebeck_coefficient_at_that_power_factor_microvolt_per_K": {"300 K": 100}}, "gap_of_these_bands_eV": 1.92}, "structure": {"cell": {"a": 4.603, "b": 15.197, "c": 11.706}, "sites": [["Ba", "4c", 0, 0.247, 0.25], ["Ca", "4a", 0, 0, 0], ["Mg", "4c", 0, 0.5295, 0.25], ["Te", "4c", 0, 0.9222, 0.25], ["Te", "8f", 0, 0.3612, 0.563]], "relaxed_in": "r²SCAN+rVV10", "starting_structure": "a calculated one from the Open Quantum Materials Database"}, "ground_state": {"method": "r²SCAN+rVV10", "program": "dft", "energy_above_hull_meV_per_atom": 24, "magnetic_order": "none"}, "notes_on_the_results": {"notes": ["The bands are r²SCAN's, corrected by a fit to HSE06's own levels at 36 k-points. Near the edges the fit misses a point that is left out of it by about 1 meV, on average.", "The bands have a gap of 1.92 eV, against a gap of 1.64 eV in r²SCAN with spin–orbit coupling.", "Within 0.3 eV of their top, the valence bands have maxima at Γ (one valley) and at Γ (one valley, 0.11 eV lower).", "The sums count the calculated bands' states within 1.2 eV of the band edges, with BoltzTraP2's limit on the Fermi function's argument (fd._FD_XMAX) set to 60. For the second set, our script finds the mean squared velocity at each energy in bins of 0.005 meV, on up to eight randomly shifted k-meshes.", "BoltzTraP2 interpolated the bands from 564 k-points that symmetry leaves distinct, and misses further points near the edges by about 1 meV. The crystal's lattice planes lie up to 11.7 Å apart, so each k-point near a band edge was put on a line of 16 across the zone, at right angles to those planes. As a check, the sums were repeated with lines of half as many, and with a Fourier series that is smoother from one line to the next, each time with other random shifts. That changes the given tables of Seebeck coefficients and conductivities by 4% or less, with a coefficient's size taken as at least 86 μV/K and at most 500.", "The undoped values hang on the gap, and the coefficient above all on the assumption that electrons and holes have the same relaxation time. At 900 K they hold only for a perfect crystal, since a real one's defects can outnumber so few carriers. At 300 and 600 K so few carriers cross the gap that they aren't given.", "The highest power factor is sought among the dopings of 10¹⁷ to 10²¹ per cm³ that give the coefficient the carriers' own sign, and leave the Fermi level within 0.5 eV of the gap. At 300 K its coefficient is under 100 μV/K in size, so the carriers' own conduction of heat would leave a poor thermoelectric."]}, "run_times": {"this_property": ["r²SCAN single point, 2 runs (12 atoms): 12 s (24 k-points) and 22 s (96 k-points) on 4 vCPUs (AMD EPYC).", "r²SCAN single point with band energies (12 atoms, 24 k-points, bands at 49 k-points): 13 s on 16 vCPUs (AMD EPYC).", "r²SCAN single point with band energies (12 atoms, 24 k-points, bands at 8 k-points): 16 s on 4 vCPUs (AMD EPYC).", "r²SCAN+SOC single point with band energies, 5 runs (12 atoms, 24 k-points): from 12 s (bands at 6 k-points) to 87 s (bands at 55 k-points) on 16 vCPUs (Intel Xeon), summing to 3.7 min.", "Gaussian-process model of a hybrid's correction to the bands, 3 runs: 1 to 2 s each on 4 vCPUs (AMD EPYC), summing to 5 s.", "HSE06+SOC single point with band energies, 3 runs (12 atoms, 12 k-points, light settings): from 2.1 min (bands at 9 k-points) to 2.2 min (bands at 12 k-points) on 32 vCPUs (Intel Xeon), summing to 6.5 min.", "r²SCAN+SOC single point with band energies, 5 runs (12 atoms, 24 k-points): from 49 s (bands at 85 k-points) to 2.5 min (bands at 84 k-points) on 16 vCPUs (Intel Xeon), summing to 7.3 min.", "BoltzTraP2, band interpolation and Boltzmann transport, 3 runs (12 atoms, 10 bands): from 14 s (299 irreducible k-points) to 22 s (564 irreducible k-points) on 4 vCPUs (Intel Xeon), summing to 53 s.", "BoltzTraP2, band interpolation and search for valleys (12 atoms, 10 bands, 148 irreducible k-points): 3 s on 4 vCPUs (Intel Xeon).", "Together these used 6.6 vCPU-hours."]}}